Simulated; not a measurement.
{"formula": "TaMo2Te2Se4", "space_group": "P3m1", "property": "relaxed structure and formation energy", "method": {"name": "r²SCAN+rVV10", "program": "dft", "known_error": "On layered crystals in our tests, it missed measured formation enthalpies by 0.08 eV per atom and volumes by 1.9% on average. Its competing phases and elements may have used any of our builds. Put on one zero, their energies agreed within 0.13 meV per atom in nine of ten, but about one magnetic run in fifty ended in another state."}, "notes": ["A learned potential took the relaxation's first steps, and DFT finished it. No distortion of lower symmetry was looked for, except any that an order of spins or orbitals brings, so the crystal may be unstable against one.", "The values with spin–orbit coupling rest on a further run, with no atom moved and the spins started along c. All the others leave it out.", "The hull is built from a list of measured and predicted phases of these elements, in the same method. Most of those were relaxed by a learned potential and then loosely by DFT, which in a few left the potential's cell as it was.", "In our tests the cohesive energies of 22 transition metals missed by 0.4 eV per atom on average, and a compound carries its elements' errors in proportion.", "The states at the Fermi level are averaged over about 0.1 eV.", "A label such as Mo1 counts that element's sites, in the structure's order.", "The formation energy is relative to bcc Ta, bcc Mo, trigonal Te and trigonal Se.", "Our list of phases has no other structure of this formula, so none was compared.", "r²SCAN+rVV10 can give a metal moments that are too large, or that the real one lacks, and can choose the wrong order."], "caution": "Some of these results are doubtful; see the notes after them.", "structure": {"cell": {"a": 3.387, "c": 21.053}, "sites": [["Ta", "1a", 0, 0, 0], ["Mo", "1a", 0, 0, 0.3607], ["Mo", "1b", "1/3", "2/3", 0.6683], ["Te", "1b", "1/3", "2/3", 0.0937], ["Te", "1b", "1/3", "2/3", 0.9064], ["Se", "1a", 0, 0, 0.5908], ["Se", "1a", 0, 0, 0.7458], ["Se", "1b", "1/3", "2/3", 0.2832], ["Se", "1b", "1/3", "2/3", 0.4382]], "relaxed_in": "r²SCAN+rVV10", "before_relaxation": {"source": "a calculated one from the Alexandria database", "space_group": "P3m1", "cell": {"a": 3.404, "c": 22.552}, "sites": [["Ta", "1a", 0, 0, 0], ["Mo", "1a", 0, 0, 0.3581], ["Mo", "1b", "1/3", "2/3", 0.6697], ["Te", "1b", "1/3", "2/3", 0.0883], ["Te", "1b", "1/3", "2/3", 0.9117], ["Se", "1a", 0, 0, 0.5967], ["Se", "1a", 0, 0, 0.7427], ["Se", "1b", "1/3", "2/3", 0.2851], ["Se", "1b", "1/3", "2/3", 0.4311]]}}, "values": {"formation_energy_eV_per_atom": -0.563, "energy_above_hull_meV_per_atom": 106, "cohesive_energy_eV_per_atom": 4.58, "band_gap_eV": 0.0, "states_at_fermi_level_per_eV_per_atom": 0.15, "unenhanced_sommerfeld_coefficient_mJ_per_K2_per_mol_of_atoms": 0.36, "density_g_per_cm3": 7.5, "volume_Å3_per_atom": 23.23, "magnetic_order": "ferromagnetic", "kind_of_order_is_decided_in_this_method": false, "net_moment_μB_per_formula_unit": 0.86, "formation_energy_with_spin_orbit_eV_per_atom": -0.562, "band_gap_with_spin_orbit_eV": 0.0, "dimensions_of_bonding": 2, "is_polar": true, "nearest_neighbours_Å": {"Mo–Se": 2.55, "Ta–Te": 2.78}, "neighbours": {"Ta": "6 Te at 2.78 Å and 6 Ta at 3.39 Å [TaTe₆ trigonal prism]", "Mo1 and Mo2": "6 Se at 2.55 Å [MoSe₆ trigonal prism]", "Te1 and Te2": "3 Ta at 2.78 Å", "Se1, Se2, Se3 and Se4": "3 Mo at 2.55 Å"}, "shortest_distances_of_other_pairs_Å": {"Mo–Mo": 3.39}, "lowest_mixture_of_other_formulas": [{"formula": "TaMoSe4", "space_group": "Pm", "share_of_atoms": 0.667, "formation_energy_eV_per_atom": -0.851, "structure_is_from": "our own calculations"}, {"formula": "MoTe2", "space_group": "P6_3/mmc", "share_of_atoms": 0.333, "formation_energy_eV_per_atom": -0.306, "structure_is_from": "the Materials Project"}], "energy_above_that_mixture_meV_per_atom": 106}, "notes_on_the_results": {"notes": ["Through its 6 Te, Ta shares edges with 6 Ta. Through its 6 Se, each Mo shares edges with 6 Mo.", "The strongest bonds, judged by their lengths, form layers, and the shortest contact between those is Se–Se at 3.76 Å.", "The magnetic order is undecided, since the lowest states are too close to rank with confidence.", "It has no gap, as the valence and conduction bands overlap, by at least 0.67 eV.", "With spin–orbit coupling it has no gap, as the valence and conduction bands, of both spins together, overlap by at least 0.77 eV. Without it there is none, as they overlap by at least 0.67 eV. The two overlaps come from different k-points, so a change in them needn't all be the coupling's. Its states at the Fermi level have no value with spin–orbit coupling, since the ground state and the further runs with it and without it don't all have the same net moment, which may or may not be the coupling's doing.", "The moments vanish in a run with spin–orbit coupling, so the magnetic order that is given may exist only without it."]}, "run_times": {"relaxation_and_ground_state": ["The learned potential PET-MAD, first guess at the structure, which DFT may not use (9 atoms): 14 s on 4 vCPUs (Intel Xeon).", "r²SCAN+rVV10 single point, 4 runs (9 atoms): from 10 s (225 k-points, light settings) to 27 s (216 k-points, spin-polarised, light settings) on 4 vCPUs (AMD EPYC), summing to 74 s.", "r²SCAN+rVV10 single point, 7 runs (spin-polarised, light settings): from 6 s (9 atoms, 242 k-points) to 2.3 min (36 atoms, 72 k-points) on 16 vCPUs (AMD EPYC), summing to 4.6 min.", "r²SCAN+rVV10 relaxation, 5 runs (spin-polarised): from 14 s (9 atoms, 225 k-points, 2 steps) to 73 s (36 atoms, 225 k-points, 2 steps) on 16 vCPUs, summing to 3.0 min.", "r²SCAN+rVV10 single point (18 atoms, 108 k-points, spin-polarised, light settings): 2.6 min on 16 vCPUs (AMD EPYC).", "r²SCAN+rVV10 single point with band energies, 5 runs (9 atoms, 900 k-points, spin-polarised): from 17 s (bands at 33 k-points) to 53 s (bands at 349 k-points) on 16 vCPUs (AMD EPYC), summing to 2.9 min.", "r²SCAN+rVV10 single point with density of states (9 atoms, 144 k-points, 1,152-point k-mesh for the density of states, spin-polarised): 24 s on 16 vCPUs (AMD EPYC).", "r²SCAN+rVV10+SOC single point with density of states, 2 runs (9 atoms, 144 k-points, 1,152-point k-mesh for the density of states): 52 to 64 s each on 16 vCPUs (AMD EPYC).", "r²SCAN+rVV10+SOC single point with band energies, 2 runs (9 atoms, 144 k-points, bands at 16 k-points): 18 to 26 s each on 16 vCPUs (AMD EPYC).", "r²SCAN+rVV10+SOC single point with density of states (9 atoms, 144 k-points, 1,152-point k-mesh for the density of states): 4.9 min on 32 vCPUs (AMD EPYC).", "Together these used 7.0 vCPU-hours."]}}